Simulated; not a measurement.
{"formula": "FeIr6Zn", "space_group": "P4/mmm", "property": "magnetocrystalline anisotropy and orbital moments", "method": {"name": "r²SCAN with spin–orbit coupling, in the projected form, by second variation, summed by tetrahedra", "program": "dft", "known_error": "On 20 ferromagnetic metals in our tests, given their measured structures and orders, it had the measured easy direction for 16 and the anisotropy constant within a factor of two for 10, but another order can reverse its sign. r²SCAN has no unique form for spins that can tilt. On 60 random magnets with small cells, in the DFT code but with smearing, older PAW data and coarser k-meshes, the spin–orbit part in its multicollinear form, which we trust less, differed from the projected form's by a median of 21%, and had the other sign for 6. In the projected form, second variation came within 10% of self-consistent runs for 56 of the 58 of those that had both."}, "notes": ["In the calculated order, spins are opposed in half of the Fe–Fe pairs at 3.82 Å and in all at 5.40 Å. The real crystal's pattern can be another.", "With so heavy an element, second variation can be a third off a self-consistent result.", "The anisotropy is for 0 K, and includes the dipolar energy. We haven't tested the orbital moments against measurements.", "An element's sites are numbered as they come in the structure.", "The remaining notes are on the crystal's structure and ground state.", "r²SCAN puts the magnetic metals Cr, Fe and Co too low in energy beside many of their compounds, so one that has been made can seem unstable, most of all where that element is among its competing phases.", "r²SCAN can give a metal moments that are too large, or that the real one lacks, and can choose the wrong order."], "values": {"anisotropy_constant_MJ_per_m3": 4.48, "anisotropy_energy_meV_per_magnetic_atom": 3.1, "easy_axis": "c", "hard_axis": "b", "direction_is_clear_of_the_k_point_error": true, "orbital_moments_μB": {"spins along c": {"Fe": 0.086, "Ir3": -0.012}, "spins along a": {"Fe": 0.067, "Ir3": -0.011}}}, "structure": {"cell": {"a": 3.821, "c": 7.631}, "sites": [["Fe", "1a", 0, 0, 0], ["Ir", "1c", 0.5, 0.5, 0], ["Ir", "1d", 0.5, 0.5, 0.5], ["Ir", "4i", 0, 0.5, 0.2458], ["Zn", "1b", 0, 0, 0.5]], "relaxed_in": "r²SCAN", "starting_structure": "a calculated one from the Alexandria database"}, "ground_state": {"method": "r²SCAN", "program": "dft", "energy_above_hull_meV_per_atom": 99, "magnetic_order": "antiferromagnetic"}, "notes_on_the_results": {"notes": ["Spin–orbit coupling is added to the collinear state by second variation. In r²SCAN the spin moments within atomic spheres are Fe ±3.19; Ir3 ±0.06 and 0.00 μB.", "The easiest direction is c. Spins along a cost 3.12 meV per magnetic atom more, and along b, the hardest, 6.16. The barrier between the first two is K = 4.48 MJ/m³, to within about 0.12 from the k-points and how they are summed. The order has less symmetry than the crystal, and this is for the domain whose spins are reversed by the shortest step along b and kept by that along a.", "In meV per magnetic atom, the energy along a less that along c is made of +3.18 from spin–orbit coupling in second variation with smearing, −0.05 from removing the smearing and −0.02 from the dipolar fields between the atoms (without a sample's shape). Half the change in each element's spin–orbit energy is Fe +0.21, Ir +2.04, Zn +0.02. That splits what two elements cause together equally between them, and would add up to the first part if second order were exact.", "Orbital moments are means over a site's atoms, projected on orthogonalised (Löwdin) atomic orbitals, in second variation, and positive where parallel to the atom's spin.", "The dipolar part is summed over the spin density of the run without spin–orbit coupling. It leaves out each atom's field on itself, taking an atom to be all the points that lie nearest to it.", "In its projected form, r²SCAN sees the spin density only along the direction that is being tested, so a tilt of the spins away from that direction has no exchange field.", "The finest k-mesh has 6,750 points. The directions' energies are summed on it by tetrahedra, which have no smearing but converge more slowly with the k-mesh. The density, the spin and orbital moments and the elements' shares have a Gaussian smearing of 0.1 eV. The PAW data and the cutoff, of 627 eV, are the defaults of the DFT code."]}, "run_times": {"this_property": ["r²SCAN single point (16 atoms, 250 k-points, spin-polarised): 46 s on 8 vCPUs (Intel Xeon).", "NumPy and SciPy, dipolar sum over the spin density: 7 s on 8 vCPUs (Intel Xeon).", "r²SCAN single point with force-theorem magnetic anisotropy, continued from the converged state, 2 runs (16 atoms, 250 k-points, spin-polarised): 11 min (2,000-point k-mesh for the non-self-consistent bands) and 23 min (6,750-point k-mesh for the non-self-consistent bands) on 8 vCPUs (Intel Xeon).", "Together these used 4.6 vCPU-hours."]}}